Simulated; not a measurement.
{"material": "amorphous SiO₂/largely crystalline HfO₂ with an oxide layer of 50% C and 50% Ca", "family": "dipole layers between amorphous silica and largely crystalline hafnia", "design": {"dopant": "C", "codopant": "Ca", "share": 50}, "added_cations_1e14_per_cm2": {"C": 3.63, "Ca": 3.63}, "method": "Learned potentials made this structure. NEP89 quenched the two films, and PET-MAD relaxed them, and then, with every mass set to 25 u, melted the middle of the stack at 5000 K, held it at 3200 K for 4.5 ps, cooled it to 1400 K in 9 ps and then to 100 K, and relaxed it. r²SCAN at 500 eV (PAW, Γ point, dipole correction) then relaxed it for up to 12 steps, towards 0.12 eV/Å. Atoms tagged 0 stayed where the potentials put them, and those tagged 2 moved as one body. The undoped stacks' and crystalline oxides' values were calculated beforehand in the DFT code, with the same PAW files. A threshold shift is the vacuum step of a blank, which is the same stack with a layer of HfO₂, less this stack's. In trials with C alone, no chain of bonds joined the silica to the hafnia in 12 of 16 cells. The shift of such a cell is that of two separate faces with the oxide between them, and not of a bonded gate stack. About half of the carbon was free CO₂.", "check_against_measurements": "This method missed its check: for six elements, differences between mean shifts were 0.32 V off, where 0.25 was allowed and predicting no change gives 0.44. That supports a large change's direction, and not its size. The other quantities are unchecked. No measured shift was compared for C. No measured shift was compared for Ca.", "limits": "There is no silicon channel, gate metal or fixed charge, and the layer was put at the interface by hand. The potentials have no explicit long-range electrostatics. PET-MAD's energies favour large dipoles more than r²SCAN's do, so it probably exaggerates differences between layers. The slab's free faces can set its gap. The melt's height is fixed by an assumed volume for each oxide, which the added thickness mostly repeats.", "note": "This is one small glass. Its step scatters from glass to glass by 0.6 to 1.2 V, depending on the layer, so only the mean of many is a prediction. A state's shares are as the DFT code divides it among the atoms, and another division would give other shares.", "zero_of_the_shifts": "The blank only adds HfO₂ to HfO₂, which should shift nothing, yet its vacuum step lies 0.26 ± 0.05 V from that of the stack with no layer, for an unknown cause. So the zero of these shifts is unsure by about that much, and those from the blank were mostly more negative than the measured ones.", "threshold_shift_of_all_cells_V": {"mean": -0.777, "standard_error": 0.092, "cells": 124, "mean_from_the_stack_with_no_layer": -0.517}, "r2SCAN": {"vacuum_step_hafnia_less_silica_eV": -1.495, "slab_gap_eV": 4.422, "highest_filled_state_shares": {"O": 0.95, "Si": 0.04, "Hf": 0.0, "Ca": 0.01, "C": 0.0}, "lowest_empty_state_shares": {"O": 0.41, "Si": 0.0, "Hf": 0.56, "Ca": 0.01, "C": 0.01}, "threshold_shift_V": -0.123, "largest_force_left_eV_per_angstrom": 0.282, "dopants": {"C": {"effective_coordination_number": 2.45, "oxygen_bond_angstrom": 1.224, "share_of_its_oxygens_on_Si": 0.1, "share_of_its_oxygens_on_Hf": 0.5}, "Ca": {"effective_coordination_number": 4.37, "oxygen_bond_angstrom": 2.302, "share_of_its_oxygens_on_Si": 0.53, "share_of_its_oxygens_on_Hf": 0.35}}, "Si_O_Si_bridges": 46, "oxygens_on_one_Si": 5, "O_O_bonds": 0}, "structure_from_the_learned_potentials": {"cell_angstrom": [10.5, 10.5, 30.0], "elements": "O O O O O O Si Si O Si Si O Si Si O O O Si O O O O O Si O Si O O O O O O Si O O Si Si Si O Si O O O O Si O O O Si O O Si Si Si O Si O O O Si O Si O O O Si O O O Si O O O Hf O Hf O O Hf O O O O O Hf Hf O O O O O O Hf O Hf O O O O Hf O O O O O O Hf Hf Hf Hf O O Hf O O O Hf Hf O O O Hf O O O Hf Hf Hf O Hf O O O Hf Hf O O Hf O O O O O Hf O O O O O Ca C O O O Ca C O C O O Ca Ca C O", "tags": "01001011010111000000111110000110010111011001010100001110001000111111111121122112221212221211211211112221111212112222212221212222212112111211211111111111111111111111", "positions_angstrom": [[6.141, 8.973, 7.649], [0.102, 0.979, 11.391], [9.391, 1.949, 9.409], [10.166, 5.298, 6.603], [0.646, 7.707, 10.263], [6.963, 2.756, 8.762], [8.348, 3.18, 9.52], [0.606, 7.621, 13.687], [1.742, 6.793, 5.831], [4.889, 8.711, 10.652], [8.683, 5.002, 7.209], [8.326, 0.358, 11.443], [8.09, 3.407, 12.701], [2.985, 9.357, 12.832], [5.403, 3.307, 6.804], [3.148, 7.397, 8.008], [1.824, 9.548, 8.332], [3.17, 6.574, 6.603], [3.683, 3.306, 8.782], [4.172, 9.455, 9.399], [6.354, 9.152, 11.146], [6.512, 3.26, 13.171], [8.64, 7.03, 11.304], [3.584, 3.33, 10.405], [4.9, 7.248, 10.097], [0.199, 6.823, 6.354], [8.494, 9.266, 6.925], [4.538, 7.1, 5.875], [6.724, 8.22, 5.354], [4.82, 2.658, 11.192], [4.186, 2.338, 13.845], [7.877, 6.436, 6.988], [0.592, 8.653, 8.919], [2.415, 10.348, 11.687], [10.077, 9.801, 9.403], [9.077, 0.446, 9.968], [10.187, 7.443, 11.53], [7.021, 10.231, 12.164], [7.638, 0.006, 9.164], [7.53, 6.26, 12.263], [7.581, 9.816, 13.598], [3.407, 5.007, 6.855], [8.854, 4.558, 8.783], [2.275, 2.529, 10.93], [5.357, 8.448, 6.292], [8.394, 5.016, 12.957], [4.016, 9.436, 6.634], [3.661, 10.266, 14.009], [8.147, 7.855, 6.143], [7.968, 3.675, 6.524], [6.979, 1.038, 6.816], [7.304, 10.127, 7.637], [3.063, 1.266, 14.294], [5.14, 5.713, 10.258], [5.82, 0.776, 12.466], [4.506, 4.257, 7.771], [0.11, 7.644, 7.756], [5.345, 5.358, 8.684], [7.056, 6.988, 13.619], [3.329, 9.028, 8.083], [9.567, 7.525, 5.375], [6.842, 2.643, 7.152], [8.085, 3.345, 11.087], [10.222, 8.661, 12.707], [4.106, 8.519, 12.082], [5.344, 2.289, 12.668], [3.806, 4.916, 10.77], [2.074, 8.316, 13.698], [6.394, 5.61, 11.294], [1.591, 1.284, 11.737], [0.494, 6.423, 12.556], [1.72, 1.545, 13.406], [10.381, 3.614, 24.644], [3.363, 9.368, 19.201], [10.37, 0.06, 21.035], [10.379, 10.304, 23.119], [5.13, 9.186, 22.831], [6.751, 5.327, 20.945], [5.144, 6.805, 20.445], [5.129, 6.464, 22.632], [5.13, 3.934, 22.822], [6.877, 3.614, 24.642], [3.404, 2.59, 20.817], [8.629, 9.189, 22.826], [5.185, 1.428, 20.474], [6.879, 5.052, 23.112], [10.382, 6.42, 24.584], [10.377, 1.17, 24.596], [8.646, 10.313, 19.06], [1.628, 9.184, 22.827], [8.642, 5.054, 19.275], [3.336, 5.327, 20.936], [1.628, 7.712, 24.216], [3.415, 0.09, 20.903], [3.408, 4.011, 19.381], [8.63, 3.939, 22.83], [6.952, 8.874, 16.931], [1.632, 8.088, 18.858], [1.596, 5.418, 18.858], [6.72, 9.267, 18.754], [5.137, 1.213, 22.635], [8.629, 6.466, 22.629], [3.376, 8.86, 24.646], [9.402, 7.631, 18.652], [3.358, 7.883, 20.744], [10.449, 7.888, 20.917], [6.719, 4.209, 19.209], [1.629, 2.465, 24.22], [8.75, 6.696, 20.437], [5.129, 7.713, 24.219], [0.019, 5.298, 20.954], [4.003, 5.447, 13.5], [10.382, 5.05, 23.113], [3.38, 6.417, 24.588], [1.634, 6.461, 22.63], [10.378, 8.861, 24.643], [3.379, 10.298, 23.118], [10.439, 9.258, 19.414], [6.879, 6.42, 24.587], [6.88, 8.862, 24.644], [8.63, 1.219, 22.635], [1.632, 1.472, 20.52], [1.631, 3.932, 22.826], [9.709, 4.759, 16.799], [3.381, 3.611, 24.643], [3.38, 5.05, 23.113], [8.628, 7.716, 24.214], [5.131, 2.466, 24.217], [3.382, 1.169, 24.587], [8.579, 1.183, 20.562], [1.625, 1.212, 22.638], [4.952, 8.115, 18.86], [7.042, 7.789, 20.23], [6.88, 10.304, 23.12], [0.011, 4.057, 19.305], [1.537, 0.081, 19.111], [5.061, 5.403, 18.974], [8.63, 2.466, 24.221], [1.712, 2.9, 18.98], [10.23, 2.521, 20.536], [6.884, 1.172, 24.595], [3.517, 3.921, 16.926], [7.128, 2.572, 20.319], [1.68, 6.74, 20.518], [5.082, 2.909, 18.988], [1.84, 4.649, 15.512], [2.722, 1.224, 15.894], [1.144, 10.11, 16.17], [5.161, 0.123, 18.955], [6.205, 8.777, 14.915], [2.671, 4.26, 16.207], [3.173, 9.88, 17.1], [4.476, 7.008, 15.142], [9.025, 2.538, 13.599], [8.548, 5.844, 15.039], [2.287, 10.482, 16.423], [7.557, 4.166, 17.06], [8.811, 3.936, 17.239], [6.839, 0.108, 21.009], [10.481, 7.18, 15.082], [9.655, 0.464, 13.415], [0.538, 6.865, 17.238], [4.256, 6.234, 14.295], [9.208, 2.941, 17.95]]}, "structure_after_r2SCAN": {"cell_angstrom": [10.5, 10.5, 30.0], "elements": "O O O O O O Si Si O Si Si O Si Si O O O Si O O O O O Si O Si O O O O O O Si O O Si Si Si O Si O O O O Si O O O Si O O Si Si Si O Si O O O Si O Si O O O Si O O O Si O O O Hf O Hf O O Hf O O O O O Hf Hf O O O O O O Hf O Hf O O O O Hf O O O O O O Hf Hf Hf Hf O O Hf O O O Hf Hf O O O Hf O O O Hf Hf Hf O Hf O O O Hf Hf O O Hf O O O O O Hf O O O O O Ca C O O O Ca C O C O O Ca Ca C O", "tags": "01001011010111000000111110000110010111011001010100001110001000111111111121122112221212221211211211112221111212112222212221212222212112111211211111111111111111111111", "positions_angstrom": [[6.141, 8.973, 7.649], [0.015, 0.935, 11.303], [9.391, 1.949, 9.409], [10.166, 5.298, 6.603], [0.66, 7.669, 10.23], [6.963, 2.756, 8.762], [8.354, 3.183, 9.517], [0.59, 7.737, 13.609], [1.742, 6.793, 5.831], [4.858, 8.695, 10.658], [8.683, 5.002, 7.209], [8.223, 0.457, 11.416], [8.032, 3.441, 12.688], [2.954, 9.459, 12.814], [5.403, 3.307, 6.804], [3.148, 7.397, 8.008], [1.824, 9.548, 8.332], [3.17, 6.574, 6.603], [3.683, 3.306, 8.782], [4.172, 9.455, 9.399], [6.35, 9.13, 11.081], [6.43, 3.238, 13.029], [8.635, 7.026, 11.301], [3.584, 3.231, 10.386], [4.662, 7.19, 10.246], [0.199, 6.823, 6.354], [8.494, 9.266, 6.925], [4.538, 7.1, 5.875], [6.724, 8.22, 5.354], [4.742, 2.357, 11.106], [4.078, 2.431, 13.731], [7.877, 6.436, 6.988], [0.592, 8.653, 8.919], [2.352, 10.385, 11.637], [10.077, 9.801, 9.403], [9.091, 0.458, 9.992], [10.176, 7.442, 11.483], [7.001, 10.192, 12.13], [7.638, 0.006, 9.164], [7.495, 6.299, 12.267], [7.664, 9.726, 13.501], [3.407, 5.007, 6.855], [8.854, 4.558, 8.783], [2.19, 2.533, 10.84], [5.357, 8.448, 6.292], [8.301, 5.042, 13.015], [4.016, 9.436, 6.634], [3.499, 10.418, 14.014], [8.147, 7.855, 6.143], [7.968, 3.675, 6.524], [6.979, 1.038, 6.816], [7.304, 10.127, 7.637], [2.906, 1.428, 14.192], [5.119, 5.686, 10.271], [5.79, 0.671, 12.661], [4.506, 4.257, 7.771], [0.11, 7.644, 7.756], [5.345, 5.358, 8.684], [6.995, 7.066, 13.592], [3.329, 9.028, 8.083], [9.567, 7.525, 5.375], [6.842, 2.643, 7.152], [8.127, 3.42, 11.076], [10.253, 8.737, 12.566], [4.158, 8.686, 12.145], [5.29, 2.208, 12.618], [3.907, 4.761, 10.859], [2.075, 8.38, 13.662], [6.418, 5.658, 11.236], [1.496, 1.298, 11.634], [0.46, 6.465, 12.572], [1.572, 1.634, 13.285], [10.73, 4.381, 24.368], [3.724, 10.069, 19.045], [10.708, 0.838, 20.747], [10.728, 11.072, 22.843], [5.478, 9.953, 22.556], [7.104, 6.079, 20.686], [5.503, 7.522, 20.184], [5.478, 7.231, 22.357], [5.479, 4.702, 22.547], [7.226, 4.382, 24.366], [3.727, 3.35, 20.534], [8.978, 9.957, 22.55], [5.516, 2.178, 20.216], [7.228, 5.82, 22.837], [10.73, 7.188, 24.308], [10.726, 1.938, 24.32], [8.993, 11.057, 18.802], [1.977, 9.952, 22.551], [8.954, 5.83, 18.943], [3.68, 6.069, 20.644], [1.977, 8.479, 23.94], [3.764, 0.849, 20.678], [3.742, 4.75, 19.094], [8.979, 4.706, 22.554], [7.223, 9.599, 16.744], [2.009, 8.837, 18.711], [1.913, 6.175, 18.555], [7.059, 10.038, 18.559], [5.486, 1.98, 22.359], [8.978, 7.234, 22.354], [3.725, 9.628, 24.37], [9.79, 8.37, 18.392], [3.726, 8.614, 20.545], [10.777, 8.658, 20.664], [7.058, 4.904, 18.997], [1.978, 3.232, 23.945], [9.106, 7.452, 20.15], [5.477, 8.481, 23.943], [0.352, 6.055, 20.648], [4.42, 5.621, 13.536], [10.73, 5.818, 22.837], [3.729, 7.185, 24.312], [1.982, 7.229, 22.354], [10.726, 9.629, 24.367], [3.728, 11.066, 22.842], [10.792, 10.024, 19.143], [7.227, 7.188, 24.311], [7.228, 9.63, 24.369], [8.979, 1.986, 22.359], [1.957, 2.245, 20.251], [1.98, 4.699, 22.55], [10.056, 4.921, 16.707], [3.729, 4.379, 24.367], [3.729, 5.818, 22.837], [8.977, 8.484, 23.939], [5.48, 3.234, 23.941], [3.731, 1.937, 24.312], [8.93, 1.99, 20.26], [1.974, 1.979, 22.362], [5.303, 8.847, 18.641], [7.4, 8.535, 19.986], [7.228, 11.072, 22.844], [0.321, 4.808, 18.997], [1.922, 0.843, 18.852], [5.425, 6.124, 18.696], [8.978, 3.234, 23.946], [2.023, 3.653, 18.703], [10.594, 3.312, 20.323], [7.232, 1.939, 24.319], [3.778, 4.524, 16.607], [7.396, 3.337, 20.203], [2.016, 7.474, 20.262], [5.416, 3.633, 18.721], [1.981, 5.159, 15.283], [2.446, 1.463, 15.764], [1.245, 10.158, 16.373], [5.465, 0.865, 18.696], [6.16, 9.191, 14.939], [2.859, 4.82, 15.95], [3.439, 10.294, 16.865], [4.556, 7.338, 15.094], [8.936, 2.547, 13.593], [8.6, 6.085, 15.039], [2.358, 10.727, 16.382], [7.835, 4.587, 16.835], [9.046, 4.254, 17.151], [7.196, 0.857, 20.711], [10.427, 7.472, 15.023], [9.576, 0.503, 13.37], [0.98, 7.777, 16.979], [4.546, 6.497, 14.271], [9.276, 3.366, 18.059]]}, "run_times": ["melt and quench of 2 cells with the learned potential PET-MAD, 64 runs (164 atoms): 2,156 to 4,932 s each on 4 vCPUs (AMD EPYC, Intel Xeon).", "r²SCAN relaxation, 125 runs (164 atoms): 141 to 1,114 s each on 16 vCPUs (AMD EPYC, Intel Xeon).", "HSE06 single point, 4 runs (164 atoms): 451 to 696 s each on 16 vCPUs (AMD EPYC)."]}